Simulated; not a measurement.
{"formula": "GeOCl2", "space_group": "Pnna", "property": "relaxed structure and formation energy", "method": {"name": "r²SCAN+rVV10", "program": "dft", "known_error": "On crystals of molecules or chains in our tests, it missed measured formation enthalpies by 0.07 eV per atom and volumes by 3% on average. Its competing phases and elements may have used any of our builds. Put on one zero, their energies agreed within 0.13 meV per atom in nine of ten, but about one magnetic run in fifty ended in another state."}, "notes": ["A learned potential took the relaxation's first steps, and DFT finished it. No distortion of lower symmetry was looked for, except any that an order of spins or orbitals brings, so the crystal may be unstable against one.", "The hull is built from a list of measured and predicted phases of these elements, in the same method. Most of those were relaxed by a learned potential and then loosely by DFT, which in a few left the potential's cell as it was.", "The formation energy is relative to diamond Ge, O₂ molecules and Cl₂ molecules.", "The gap of a halide in r²SCAN+rVV10 is typically 25 to 35% too narrow, by our tests."], "structure": {"cell": {"a": 5.821, "b": 4.68, "c": 14.776}, "sites": [["Ge", "4c", 0.25, 0, 0.1816], ["O", "4d", 0.1079, 0.25, 0.25], ["Cl", "8e", 0.0009, 0.7096, 0.3981]], "relaxed_in": "r²SCAN+rVV10", "before_relaxation": {"source": "a calculated one from the Alexandria database", "space_group": "Pnna", "cell": {"a": 6.791, "b": 5.031, "c": 16.055}, "sites": [["Ge", "4c", 0.25, 0, 0.1877], ["O", "4d", 0.1406, 0.25, 0.25], ["Cl", "8e", 0.0179, 0.6552, 0.387]]}}, "values": {"formation_energy_eV_per_atom": -1.356, "energy_above_hull_meV_per_atom": 79, "cohesive_energy_eV_per_atom": 3.74, "band_gap_eV": 4.61, "gap_is_direct": true, "least_direct_gap_eV": 4.61, "density_g_per_cm3": 2.63, "volume_Å3_per_atom": 25.16, "magnetic_order": "none", "dimensions_of_bonding": 1, "is_polar": false, "nearest_neighbours_Å": {"Ge–O": 1.75, "Ge–Cl": 2.11}, "neighbours": {"Ge": "2 O at 1.75 Å (110° apart) and 2 Cl at 2.11 Å [GeO₂Cl₂ tetrahedron]", "O": "2 Ge at 1.75 Å (124° apart)", "Cl": "1 Ge at 2.11 Å"}, "shortest_distances_of_other_pairs_Å": {"Ge–Ge": 3.09}, "lowest_mixture_of_other_formulas": [{"formula": "GeCl4", "space_group": "P2_1/c", "share_of_atoms": 0.625, "formation_energy_eV_per_atom": -1.155, "structure_is_from": "the Materials Project"}, {"formula": "GeO2", "space_group": "P4_2/mnm", "share_of_atoms": 0.375, "formation_energy_eV_per_atom": -1.903, "structure_is_from": "the Materials Project"}], "energy_above_that_mixture_meV_per_atom": 79}, "notes_on_the_results": {"notes": ["Through its 2 O and 2 Cl, Ge shares corners with 2 Ge (Ge–O–Ge 124°).", "The strongest bonds, judged by their lengths, form chains, and the shortest contact between those is Cl–Cl at 3.52 Å.", "Another structure of this formula, one built by analogy in space group P-1, made of separate Ge₄O₄Cl₈ molecules, lies 17 meV per atom below the crystal. That structure has a formation energy of −1.373 eV per atom and 24.4 Å³ per atom, and is listed with 16 atoms in its primitive cell. On its own mesh of k-points, that structure's gap is 4.6 eV in r²SCAN+rVV10.", "No moments survive from a start with parallel spins.", "The band gap is direct, at Γ. The valence bands are as high at the zone-boundary point k = (0.5, 0.5, 0.5), to within 0.01 eV. Here k is in the reciprocal axes of the conventional cell."]}, "run_times": {"relaxation_and_ground_state": ["The learned potential PET-MAD, first guess at the structure, which DFT may not use (16 atoms): 13 s on 4 vCPUs (AMD EPYC).", "r²SCAN+rVV10 single point (16 atoms, 24 k-points, spin-polarised): 23 s on 4 vCPUs (Intel Xeon).", "r²SCAN+rVV10 relaxation, 3 runs (16 atoms): from 5 s (24 k-points, 2 steps) to 10 s (100 k-points, 2 steps) on 16 vCPUs (AMD EPYC), summing to 24 s.", "r²SCAN+rVV10 single point with band energies (16 atoms, 24 k-points, bands at 48 k-points): 9 s on 16 vCPUs (AMD EPYC).", "r²SCAN+rVV10 single point with band energies (16 atoms, 24 k-points, bands at 18 k-points): 24 s on 4 vCPUs (Intel Xeon).", "Together these used 13 vCPU-minutes."]}}